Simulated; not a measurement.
{"formula": "Pd4AuAs", "space_group": "C2/m", "property": "Bader charges", "method": {"name": "r²SCAN, with Bader's analysis of the density", "program": "our DFT code", "known_error": "In our tests on over 100 crystals, our DFT code's and VASP's mean charges of an element differed by 0.01 e in the median, and by about 0.3 e at most, in perchlorates, where our DFT code's match a calculation with all the electrons."}, "notes": ["Sites are numbered by element in the order of the structure's list, and are given only where an element's atoms differ by 0.05 e or more.", "A Bader charge is not an oxidation state: in a salt it's usually smaller, and in an alloy it also counts how the atoms share the space.", "Our own script averages the atoms' charges, and gives any maximum of the density on a bond between two like atoms of a non-metal or metalloid to those atoms.", "Electrons between the atoms, as in an electride, count as an atom's unless the density has a maximum there.", "The values leave out spin–orbit coupling."], "structure": {"cell": {"a": 5.712, "b": 7.745, "c": 8.66, "beta": 100.84}, "sites": [["Pd", "4g", 0, 0.1841, 0], ["Pd", "4i", 0.2536, 0, 0.5099], ["Pd", "8j", 0.0461, 0.2466, 0.675], ["Au", "4i", 0.3513, 0, 0.8512], ["As", "4i", 0.1958, 0, 0.226]], "relaxed_in": "r²SCAN", "starting_structure": "a calculated one, made by putting other elements into a structure from the Materials Project or the Crystallography Open Database and relaxing it with the learned potential PET-OMat"}, "values": {"mean_charges_e": {"Pd": -0.03, "Au": -0.17, "As": 0.28}, "charges_of_unlike_sites_e": {"Pd1": 0.01, "Pd2": -0.07, "Pd3": -0.02}, "mean_basin_volumes_Å3": {"Pd": 15.5, "Au": 18.2, "As": 13.9}}, "ground_state": {"method": "r²SCAN", "program": "our DFT code", "energy_above_hull_meV_per_atom": 39, "magnetic_order": "none"}, "run_times": {"this_property": ["Our DFT code, r²SCAN single point with Bader charges (12 atoms, 540 k-points): 42 s on 16 vCPUs (Intel Xeon)."]}}